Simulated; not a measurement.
{"formula": "AlTi4N3", "space_group": "P6_3/mmc", "property": "relaxed structure and ground state", "method": {"name": "vdW-DF-cx", "program": "VASP 6.6.1", "in_general": "The crystal is relaxed with density functional theory in VASP, a plane-wave PAW code, using vdW-DF-cx, a nonlocal van der Waals functional, with spin. DFT starts from a learned potential's guess (PET-MAD or PET-OMat) where that lies near the starting structure, and from the starting structure too where the guess goes far. A few collinear magnetic orders are tried wherever a moment survives, and the relaxation keeps the starting symmetry unless such an order lowers it. All this is at 0 K, for perfectly ordered crystals, without zero-point energy, spin–orbit coupling or a Hubbard U. VASP gives the energies, forces and stresses, and our own optimiser moves the atoms and the cell, with the stress corrected for the finite cutoff."}, "values": {"volume_Å3_per_atom": 11.12, "density_g_per_cm3": 4.86, "formation_energy_eV_per_atom": -1.658, "band_gap_eV": 0.0, "magnetic_order": "none"}, "structure": {"cell": {"a": 2.968, "c": 23.322}, "sites": [["Al", "2c", "1/3", "2/3", 0.25], ["Ti", "4e", 0, 0, 0.1542], ["Ti", "4f", "1/3", "2/3", 0.0538], ["N", "2a", 0, 0, 0], ["N", "4f", "1/3", "2/3", 0.6054]], "relaxed_in": "vdW-DF-cx", "starting_structure": "a measured one from the Crystallography Open Database", "before_relaxation": {"space_group": "P6_3/mmc", "cell": {"a": 2.991, "c": 23.396}, "sites": [["Al", "2c", "1/3", "2/3", 0.25], ["Ti", "4e", 0, 0, 0.1547], ["Ti", "4f", "1/3", "2/3", 0.0542], ["N", "2a", 0, 0, 0], ["N", "4f", "1/3", "2/3", 0.605]]}}, "measured": ["Measured at an unlisted temperature: a = 2.991 Å and c = 23.396 Å (Rawn et al., Materials Research Bulletin 35, 1785, 2000; COD 1526338). The relaxed volume is 1.8% smaller. In the measured cell, the relaxed fractional coordinates put every atom within 0.02 Å of its measured place."], "notes_on_the_results": {"notes": ["Relaxed AlTi₄N₃: space group P6_3/mmc, 16 atoms in the primitive cell, 11.12 Å³ per atom, 4.86 g/cm³", "Neighbours: Al has 6 Ti at 2.82 Å and 6 Al at 2.97 Å [anticuboctahedron]. Ti1 has 3 N at 2.06 Å, 3 Al at 2.82 Å and 9 Ti (3 at 2.90 and 6 at 2.97 Å). Ti2 has 6 N (3 at 2.09 and 3 at 2.12 Å) and 12 Ti (3 at 2.90, 6 at 2.97 and 3 at 3.04 Å) [TiN₆ octahedron]. N1 has 6 Ti at 2.12 Å. N2 has 6 Ti (3 at 2.06 and 3 at 2.09 Å).", "Formation energy: −1.658 eV per atom, from fcc Al (space group Fm-3m), ω-Ti (space group P6/mmm; vdW-DF-cx puts this form 14 meV per atom lower than hcp Ti) and N₂ molecules.", "Magnetism: no moments. No lower state came from starting with parallel spins.", "Band gap (vdW-DF-cx): none, as the valence and conduction bands overlap, by at least 0.35 eV. The density of states at the Fermi level, averaged over about 0.1 eV, is 0.15 per eV per atom."]}, "run_times": {"this_calculation": ["VASP, vdW-DF-cx single point, 4 runs (16 atoms): from 49 s (36 k-points, spin-polarised, light settings) to 2.7 min (242 k-points, spin-polarised, light settings) on 32 vCPUs, summing to 6.9 min.", "The learned potential PET-OMat, finite-difference Hessian to precondition DFT's relaxation, 2 runs (16 atoms): 11 s each on 4 vCPUs.", "VASP, vdW-DF-cx relaxation, 2 runs (16 atoms): 5.0 min (200 k-points, 4 steps) and 5.2 min (338 k-points, 3 steps) on 32 vCPUs.", "VASP, vdW-DF-cx single point with band energies (16 atoms, 338 k-points, bands at 383 k-points): 9.5 min on 32 vCPUs (AMD EPYC).", "Together these used 14 vCPU-hours."]}}